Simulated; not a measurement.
{"formula": "Sr6BiFe(BO3)6", "space_group": "R-3", "property": "effective masses", "method": {"name": "r²SCAN+U without spin–orbit coupling or phonons, as the bare bands' conductivity masses, averaged over each edge's carriers at 300 K", "program": "The DFT code and BoltzTraP2 26.3.1"}, "notes": ["A carrier's mass is the harmonic mean over directions.", "The distance to the next band is the least at one k-point, among the states within 0.1 eV of the edge.", "A density-of-states mass is that of one band with both spins which would hold as many carriers.", "Spin–orbit coupling on its heavy atoms can change the masses markedly.", "The moments are held in their order, which a real crystal may have lost at 300 K. Another order, even of nearly the same energy, can halve or double a heavy mass.", "Values are capped at 50 mₑ. A heavier mass is only rough, and the interpolation's noise can make it far too light.", "These masses can depend strongly on the U, and with the same U two codes differed by a quarter in one of our tests. Real carriers in such a crystal may hop as small polarons, which are left out.", "Coordinates of k are in the reciprocal axes of the conventional cell.", "The remaining notes are on the crystal's structure and ground state.", "In our tests on oxides, the gap in r²SCAN with a U missed measured ones by 0.5 eV on average, and was about as often too wide as too narrow.", "r²SCAN+U can choose the wrong magnetic order, or give one to a crystal that really has none."], "caution": "Some of these results are doubtful; see the notes after them.", "values": {"electron_mass_mₑ": "over 50", "electron_masses_by_direction_mₑ": {"in the ab plane": "over 50", "along c": "over 50"}, "electron_density_of_states_mass_mₑ": 17, "effective_density_of_conduction_states_at_300_K_per_cm3": 1.8e+21, "conduction_bottom_at": "zone-boundary point k = (0, 1, 0.5)", "distance_to_the_next_conduction_band_of_its_spin_eV": 0.0, "distance_to_the_conduction_bottom_of_the_other_spin_eV": 2.45, "hole_mass_mₑ": 4.9, "hole_masses_by_direction_mₑ": {"in the ab plane": 20, "along c": 1.9}, "hole_density_of_states_mass_mₑ": 6.4, "effective_density_of_valence_states_at_300_K_per_cm3": 4.1e+20, "valence_top_at": "near k = (0.99, −0.94, 0.07)", "distance_to_the_next_valence_band_of_its_spin_eV": 0.22, "distance_to_the_valence_top_of_the_other_spin_eV": 0.04}, "structure": {"cell": {"a": 12.272, "c": 9.237}, "sites": [["Sr", "18f", 0.0428, 0.4706, 0.3056], ["Bi", "3a", 0, 0, 0], ["Fe", "3b", 0, 0, 0.5], ["B", "18f", 0.0573, 0.1951, 0.2435], ["O", "18f", 0.004, 0.2613, 0.1915], ["O", "18f", 0.0349, 0.8678, 0.156], ["O", "18f", 0.0433, 0.1588, 0.3876]], "relaxed_in": "r²SCAN+U (U = 2.5 eV on Fe)", "starting_structure": "a calculated one from the Materials Cloud three-dimensional crystals database, as copied in the data set Massive Atomic Diversity"}, "ground_state": {"method": "r²SCAN+U", "program": "dft", "energy_above_hull_meV_per_atom": 0, "magnetic_order": "ferromagnetic", "kind_of_order_is_decided_in_this_method": false}, "notes_on_the_results": {"notes": ["Electrons, whose edge lies at the zone-boundary point k = (0, 1, 0.5): 140 mₑ in the ab plane and 51 along c, with a harmonic mean of 90. Their density-of-states mass, that of one band with both spins which would hold as many carriers as all their valleys do, is 17.3 mₑ. Two bands of one spin meet at the edge. The other spin's edge lies about 2.45 eV higher.", "The remaining notes are on the crystal's structure and ground state.", "The magnetic order is undecided, since the lowest states are too close to rank with confidence. The spins lie 7.7 Å or more apart and hardly couple, so they would be paramagnetic at all but the lowest temperatures."], "on_the_method": {"known_error": "We have no test on magnets or on bands as narrow as its electrons' and holes', whose masses depend strongly on the functional and the U, and whose real carriers often hop as small polarons."}}, "run_times": {"this_property": ["r²SCAN+U single point with band energies, 5 runs (32 atoms, 100 k-points, spin-polarised): from 13 s (bands at 1 k-point) to 2.0 min (bands at 320 k-points) on 16 vCPUs (AMD EPYC), summing to 5.8 min.", "BoltzTraP2, band interpolation and Boltzmann transport (32 atoms, 11 bands, 194 irreducible k-points): 4 s on 4 vCPUs (Intel Xeon).", "Together these used 93 vCPU-minutes."]}}